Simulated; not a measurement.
{"material": "amorphous ZrSiO₄", "defect": "Cl in place of O", "method": "These results are calculated by density functional theory, in the hybrid HSE06 unless a key names another functional. The film is modelled by 6 periodic cells, with no surface, which were chosen from 8 for a low energy, a wide gap and few dangling bonds. First the learned potential PET-MAD-S 1.6 quenched them from the melt at about 70 K/ps, with springs to keep hot anions from pairing. r²SCAN then aged each by keeping whichever of over 100 local disturbances lowered it, and r²SCAN+rVV10 relaxed it to zero stress. Plain r²SCAN then relaxed its atoms once more. Each site is a random O atom of a cell. The film only relaxes about the defect, and isn't melted or annealed with it, so an impurity that was there during growth may be bonded otherwise. Our plane-wave PAW DFT code relaxed each charge at fixed volume and spin, first in r²SCAN (500 eV) from distorted starts and from the neighbouring charges' structures, and then in HSE06 (450 eV) from the best of those, at Γ. Spin–orbit coupling and zero-point motion are left out. Charged cells have Kumagai and Oba's correction, and vertical levels that of Gake et al., both in our own code, with the film's dielectric constants from perturbation theory in r²SCAN, at Γ in one to three of its cells.", "known_error": "In our tests, mostly on vacancies, H and main-group guests in oxides and nitrides, a site's thermodynamic level in HSE06 moved by 0.05 eV in VASP at the same structures (root mean square), by 0.2 in a cell four times as large, and by 0.2 with 60% more starts, which moved a mean of six sites by 0.1. Most hardly moved, and a few by 1 eV or more. Those starts moved HSE06's vertical levels by 0.4 eV, and formation energies in both HSE06 and r²SCAN by 0.2, apart from two sites in Si₃N₄. Where we compared them, HSE06's gaps of such cells lay from about 1.5 eV under measured ones (SiO₂ and AlN) to about 1 over (Nb₂O₅), so whether a level near an edge is in a real film's gap isn't settled.", "check_against_measurements": "In HSE06, eleven vertical levels in amorphous oxides were 0.9 eV from measured absorption, photoemission and detrapping energies (root mean square), which misses our bar of 0.6, though an absorption also has the attraction that these leave out. The error in a change was 1.2 eV, against 2.1 for predicting none. HSE06's thermodynamic levels in two silicate glasses failed against redox potentials in melts: under 80% of pairs were in order, and changes were worse than predicting none. A melt compensates each charge and these cells don't, and the errors follow the defect's charge, by about 1 eV for each unit.", "warnings": [], "definitions": "A level is the Fermi level at which two relaxed charges are equal in energy, whatever barrier lies between them. A vertical level keeps the atoms of its first charge, and has no attraction between electron and hole. Each method's edges are its own highest filled and lowest empty levels of the same cell with nothing added. They can be tail states, and they and the film's own traps can lie on the miscoordinated atoms that a fast quench leaves. U is the level at which a charge gains an electron less that at which it loses one. It is given only at sites where every carrier is on or beside the defect, so its mean needn't be the difference of the mean levels. A carrier counts as spread if under about half of it lies in a sphere of 15 atoms' volume. So small a cell can't hold a shallow, hydrogen-like state. A state with no unpaired electron is spin-restricted. Each method has its own state of each charge, which is the lowest that it found, except that one with a spread carrier has to be 0.7 eV lower to count, and one with a carrier trapped elsewhere 0.5 eV. Charges that weren't tried can be lower, as the film itself can trap further carriers. A bond is any contact within 0.45 Å of the covalent radii's sum that no third atom bridges at over 80°. Formation energies have the Fermi level at the method's own valence edge, and exchange atoms with Cl₂ molecules and O₂ molecules. They leave out what the glass itself gained, where undoing the defect shows a gain. An atom's spin or share is that in its Voronoi cell.", "charges_tried": ["+1", "0", "−1"], "site": "4 of 6", "place_angstrom": [8.63, 9.18, 2.43], "bonds_of_the_O_that_was_there_in_r2scan": "Si at 1.65, Zr at 2.18, Zr at 2.28 Å", "the_host_cells_atoms_by_number_of_bonds_in_r2scan": {"O": {"2": 33, "3": 35, "4": 4}, "Si": {"4": 17, "5": 1}, "Zr": {"6": 12, "7": 6}}, "structure_before_relaxing_made_from_the_r2scan_host": {"lattice_angstrom": [[10.846, 0.21, 0.172], [0.213, 11.21, -0.001], [0.174, 0.002, 11.579]], "positions_angstrom": {"O1": [8.57, 2.97, 5.72], "O2": [5.64, 5.41, 5.76], "O3": [2.3, 5.78, 4.35], "O4": [2.47, 7.05, 11.01], "O5": [10.62, 5.9, 10.34], "O6": [0.46, 8.0, 5.78], "O7": [3.17, 10.49, 6.96], "O8": [10.67, 8.79, 9.89], "O9": [7.76, 0.84, 7.7], "O10": [6.37, 3.26, 7.26], "O11": [8.54, 9.72, 11.1], "O12": [6.51, 10.5, 3.13], "O13": [4.88, 1.15, 6.89], "O14": [5.99, 8.44, 1.15], "O15": [8.59, 6.03, 6.88], "O16": [7.96, 0.76, 4.34], "O17": [9.35, 3.87, 8.25], "O18": [7.89, 5.31, 4.38], "O19": [5.11, 4.96, 3.17], "O20": [10.16, 7.31, 1.25], "O21": [7.58, 3.14, 3.2], "O22": [6.12, 10.3, 8.49], "O23": [3.49, 7.21, 6.15], "O24": [8.72, 9.7, 8.37], "O25": [3.63, 1.15, 0.22], "O26": [5.93, 10.76, 11.04], "O27": [5.2, 2.65, 4.39], "O28": [7.35, 4.81, 9.73], "O29": [5.32, 3.8, 11.09], "O30": [1.43, 4.14, 6.66], "O31": [4.11, 11.25, 4.72], "O32": [5.93, 7.72, 7.25], "O33": [2.47, 8.64, 8.59], "O34": [10.5, 1.64, 6.96], "O35": [5.76, 6.27, 11.53], "O36": [3.07, 11.15, 2.49], "O37": [9.95, 3.52, 11.6], "O38": [9.89, 1.64, 9.59], "O39": [2.86, 3.35, 3.25], "O40": [3.73, 10.82, 9.44], "O41": [1.37, 2.34, 8.55], "O42": [0.93, -0.23, 8.57], "O43": [7.2, 9.99, 6.17], "O44": [10.65, 5.83, 5.38], "O45": [9.45, 0.94, 0.59], "O46": [3.59, 8.78, 3.79], "O47": [9.92, 4.56, 2.79], "O48": [2.41, 6.13, 8.23], "O49": [8.32, 7.53, 9.67], "O50": [2.47, 1.77, 6.2], "O51": [6.78, 0.91, 1.2], "O52": [3.73, 3.32, 7.87], "O53": [5.7, 1.97, 9.26], "O54": [10.0, 10.4, 5.1], "O55": [10.48, 0.89, 3.0], "O56": [1.19, 0.58, 0.6], "O57": [5.08, 2.56, 1.94], "O58": [4.05, 6.93, 2.04], "O59": [4.88, 8.51, 9.91], "O60": [4.96, 5.71, 9.15], "O61": [3.18, 9.71, 0.42], "O62": [10.66, 6.79, 7.75], "O63": [10.86, 9.95, 1.33], "O64": [8.8, 7.97, 5.36], "O65": [7.84, 5.43, 1.69], "O66": [6.12, 7.45, 3.95], "O67": [1.23, 4.86, 1.47], "O68": [7.8, 2.2, 10.7], "O69": [1.63, 10.22, 4.55], "O70": [11.0, 8.53, 3.45], "O71": [11.0, 3.1, 4.73], "Si72": [10.66, 0.35, 1.49], "Si73": [2.9, 11.24, 0.87], "Si74": [9.88, 7.08, 6.23], "Si75": [3.12, 10.29, 3.84], "Si76": [0.23, 1.2, 8.3], "Si77": [0.4, 9.18, 4.62], "Si78": [2.58, 10.24, 8.44], "Si79": [9.07, 8.97, 9.78], "Si80": [10.16, 8.69, 2.05], "Si81": [5.18, 10.12, 9.76], "Si82": [7.49, 10.5, 7.68], "Si83": [3.55, 0.56, 6.19], "Si84": [9.39, 2.11, 11.12], "Si85": [8.33, 4.58, 2.99], "Si86": [2.26, 2.92, 7.33], "Si87": [5.08, 2.43, 7.86], "Si88": [4.44, 3.47, 3.1], "Si89": [5.85, 5.13, 10.37], "Zr90": [9.0, 5.82, 9.06], "Zr91": [6.68, 3.81, 5.23], "Zr92": [5.59, 1.87, 11.45], "Zr93": [1.73, 6.25, 6.35], "Zr94": [6.93, 6.95, 5.8], "Zr95": [4.05, 6.89, 4.14], "Zr96": [7.11, 10.05, 0.98], "Zr97": [1.15, 4.36, 3.39], "Zr98": [10.35, 5.33, 0.81], "Zr99": [8.01, 9.9, 4.4], "Zr100": [7.82, 2.53, 8.68], "Zr101": [4.26, 7.27, 8.21], "Zr102": [1.16, 7.15, 9.56], "Zr103": [3.88, 7.88, 0.24], "Zr104": [9.87, 1.35, 4.86], "Zr105": [10.11, 4.05, 6.37], "Zr106": [6.4, 1.32, 3.09], "Zr107": [6.13, 6.57, 1.91], "Cl108": [8.63, 9.18, 2.43]}}, "gap_in_hse06_ev": 5.34, "gap_in_r2scan_ev": 4.04, "levels": [{"charges": "+1/0", "above_valence_edge_in_hse06_ev": 4.4, "below_conduction_edge_in_hse06_ev": 0.93, "above_valence_edge_in_r2scan_ev": 3.49, "notes_on_hse06": ["Here a carrier lies mainly on the film's atoms beyond the defect's first neighbours at charge 0, in a trap that the film has anyway or that the defect made."]}, {"charges": "0/−1", "above_valence_edge_in_hse06_ev": 3.64, "below_conduction_edge_in_hse06_ev": 1.7, "above_valence_edge_in_r2scan_ev": 2.69, "notes_on_hse06": ["Here a carrier lies mainly on the film's atoms beyond the defect's first neighbours at charge 0 and −1, in a trap that the film has anyway or that the defect made."]}, {"charges": "+1/−1", "above_valence_edge_in_hse06_ev": 4.02, "below_conduction_edge_in_hse06_ev": 1.32, "above_valence_edge_in_r2scan_ev": 3.09, "notes_on_hse06": ["Here a carrier lies mainly on the film's atoms beyond the defect's first neighbours at charge −1, in a trap that the film has anyway or that the defect made."]}], "states_in_hse06": [{"charge": "+1", "unpaired_electrons": 0, "lowest_of_the_charges_tried_at_fermi_levels": "below 4.02 eV", "formation_energy_in_hse06_ev": 0.18, "formation_energy_in_r2scan_ev": 0.97, "correction_included_in_hse06_ev": 0.28, "bonds_of_the_added_Cl": "Si at 2.14, Zr at 2.73, Zr at 2.94, Zr at 3.13 Å", "unpaired_electrons_tried_in_either_method": [0], "starts": {"HSE06": 1, "r²SCAN": 8}, "largest_force_ev_per_angstrom": 0.036, "relaxed_positions_of_atoms_that_moved_over_0.15_angstrom": {"O2": [5.78, 5.27, 5.85], "O12": [6.87, 10.53, 3.01], "O16": [8.02, 0.82, 4.47], "O20": [10.85, 7.21, 1.17], "O21": [7.85, 3.12, 3.14], "O27": [5.43, 2.59, 4.33], "O39": [2.99, 3.21, 3.4], "O43": [7.18, 10.13, 6.26], "O44": [10.61, 5.89, 5.51], "O47": [10.03, 4.77, 2.68], "O63": [10.65, 9.96, 1.48], "O64": [8.76, 8.05, 5.5], "O66": [5.99, 7.34, 3.95], "O67": [1.49, 4.45, 1.4], "O70": [11.32, 8.51, 3.49], "Si80": [10.63, 8.49, 2.05], "Zr91": [6.82, 3.75, 5.26], "Zr96": [6.92, 10.06, 0.88], "Zr97": [1.29, 4.21, 3.35], "Zr98": [10.72, 5.17, 0.71], "Zr99": [8.06, 9.99, 4.59], "Zr106": [6.67, 1.42, 2.96], "Cl108": [8.55, 8.27, 2.53]}}, {"charge": "0", "unpaired_electrons": 1, "carriers": "some trapped elsewhere in the film", "formation_energy_in_hse06_ev": 4.58, "formation_energy_in_r2scan_ev": 4.46, "bonds_of_the_added_Cl": "Si at 2.13, Zr at 2.72, Zr at 2.95, Zr at 3.17 Å", "atoms_with_most_spin": [{"atom": "Zr94", "spin": 0.37, "from_the_added_atom_angstrom": 3.7, "bonds": "O at 1.93, O at 2.12, O at 2.13, O at 2.16, O at 2.29, O at 2.37 Å"}, {"atom": "Zr99", "spin": 0.3, "from_the_added_atom_angstrom": 2.7, "bonds": "O at 1.89, O at 2.10, O at 2.12, O at 2.12, O at 2.19, Cl at 2.72 Å"}], "other_minima": [{"uncorrected_energy_over_this_in_hse06_ev": 0.12, "unpaired_electrons": 1}], "unpaired_electrons_tried_in_either_method": [1], "starts": {"HSE06": 4, "r²SCAN": 11}, "largest_force_ev_per_angstrom": 0.018, "relaxed_positions_of_atoms_that_moved_over_0.15_angstrom": {"O2": [5.58, 5.42, 5.57], "O9": [7.72, 0.97, 7.89], "O11": [8.53, 9.64, 11.31], "O12": [6.87, 10.51, 3.02], "O14": [5.83, 8.42, 1.14], "O16": [7.94, 0.84, 4.53], "O19": [5.02, 4.86, 3.05], "O20": [10.8, 7.23, 1.17], "O21": [7.77, 3.13, 3.18], "O24": [8.71, 9.87, 8.63], "O27": [5.35, 2.59, 4.35], "O36": [3.29, 11.02, 2.49], "O39": [2.91, 3.14, 3.36], "O43": [7.29, 10.15, 6.37], "O44": [10.65, 5.96, 5.46], "O46": [3.7, 8.7, 3.87], "O47": [10.0, 4.75, 2.69], "O55": [10.4, 1.03, 3.04], "O56": [1.19, 0.49, 0.78], "O63": [10.64, 9.98, 1.56], "O64": [8.85, 8.09, 5.56], "O66": [6.05, 7.24, 3.77], "O67": [1.45, 4.49, 1.43], "O70": [11.32, 8.45, 3.51], "O71": [10.88, 3.21, 4.74], "Si74": [9.92, 7.17, 6.36], "Si75": [3.26, 10.22, 3.87], "Si79": [9.09, 8.99, 9.94], "Si80": [10.6, 8.48, 2.07], "Si82": [7.5, 10.63, 7.88], "Zr94": [6.98, 7.02, 5.67], "Zr96": [6.9, 10.04, 0.94], "Zr97": [1.25, 4.2, 3.38], "Zr98": [10.68, 5.19, 0.73], "Zr99": [8.06, 9.93, 4.66], "Zr100": [7.79, 2.7, 8.72], "Zr105": [10.02, 4.2, 6.37], "Zr106": [6.63, 1.38, 3.01], "Zr107": [6.02, 6.46, 1.87], "Cl108": [8.55, 8.23, 2.6]}}, {"charge": "−1", "unpaired_electrons": 0, "carriers": "some trapped elsewhere in the film", "lowest_of_the_charges_tried_at_fermi_levels": "above 4.02 eV", "formation_energy_in_hse06_ev": 8.22, "formation_energy_in_r2scan_ev": 7.15, "correction_included_in_hse06_ev": 0.07, "bonds_of_the_added_Cl": "Zr at 2.65, Zr at 2.70, Zr at 2.73 Å", "shortest_new_or_shortened_unbridged_contacts_between_the_films_cations": ["Si80–Zr103 at 2.88 Å"], "trapped_pairs": [{"what": "a pair of electrons", "mainly_on": [{"atom": "Si80", "share": 0.42, "from_the_added_atom_angstrom": 3.3, "bonds": "O at 1.67, O at 1.69, O at 1.70, Zr at 2.88 Å"}, {"atom": "Zr103", "share": 0.17, "from_the_added_atom_angstrom": 5.2, "bonds": "O at 1.97, O at 1.99, O at 2.16, O at 2.24, O at 2.35, Si at 2.88 Å"}]}], "unpaired_electrons_tried_in_either_method": [0, 2], "starts": {"HSE06": 1, "r²SCAN": 17}, "largest_force_ev_per_angstrom": 0.046, "relaxed_positions_of_atoms_that_moved_over_0.15_angstrom": {"O1": [8.47, 2.85, 5.9], "O2": [6.03, 5.37, 6.16], "O4": [2.7, 7.07, 10.78], "O5": [10.78, 5.8, 10.26], "O7": [2.8, 10.61, 6.94], "O9": [7.67, 0.8, 7.83], "O10": [6.26, 3.1, 7.23], "O11": [8.36, 9.7, 11.04], "O12": [6.75, 10.54, 3.02], "O13": [4.68, 1.03, 7.06], "O14": [5.6, 8.71, 1.11], "O15": [8.67, 6.22, 6.99], "O16": [7.91, 0.71, 4.57], "O17": [9.4, 3.91, 8.08], "O18": [8.28, 5.07, 4.66], "O19": [5.01, 4.74, 3.8], "O20": [10.83, 7.21, 1.06], "O21": [7.79, 3.08, 3.26], "O23": [3.49, 7.16, 5.98], "O25": [3.57, 1.44, 0.25], "O26": [5.8, 10.94, 11.04], "O27": [5.33, 2.37, 4.48], "O28": [7.45, 4.72, 9.57], "O29": [5.56, 3.96, 11.3], "O30": [1.35, 4.19, 6.54], "O31": [4.16, 11.02, 4.83], "O32": [5.75, 7.77, 7.44], "O34": [10.48, 1.2, 6.89], "O35": [6.48, 6.37, 11.48], "O36": [3.32, 11.26, 2.5], "O39": [2.87, 3.1, 3.42], "O41": [1.3, 2.26, 8.31], "O42": [0.84, -0.25, 8.82], "O44": [10.66, 6.05, 5.41], "O45": [9.51, 0.88, 0.46], "O46": [3.62, 8.73, 3.44], "O47": [10.03, 4.67, 2.67], "O50": [2.48, 1.83, 5.97], "O53": [5.59, 2.11, 9.34], "O54": [10.03, 10.32, 4.81], "O55": [10.24, 1.01, 2.99], "O56": [1.17, 0.8, 0.88], "O57": [5.16, 2.6, 2.07], "O58": [4.26, 6.66, 1.95], "O59": [4.74, 8.59, 10.1], "O60": [5.04, 5.72, 9.37], "O61": [3.08, 10.03, 0.29], "O62": [10.76, 6.95, 7.79], "O63": [10.89, 9.98, 1.51], "O65": [7.65, 5.44, 2.07], "O66": [6.05, 7.35, 4.16], "O67": [1.48, 4.53, 1.44], "O69": [1.7, 10.21, 4.37], "O70": [11.33, 8.35, 3.39], "O71": [10.81, 3.18, 4.74], "Si73": [2.91, 11.5, 0.93], "Si74": [9.94, 7.26, 6.31], "Si77": [0.49, 9.13, 4.47], "Si80": [11.66, 8.49, 1.74], "Si85": [8.47, 4.57, 3.1], "Si86": [2.18, 2.94, 7.14], "Si88": [4.46, 3.28, 3.36], "Si89": [6.12, 5.19, 10.44], "Zr90": [9.15, 5.77, 9.04], "Zr94": [6.87, 7.09, 6.05], "Zr96": [6.92, 10.15, 0.86], "Zr97": [1.25, 4.2, 3.37], "Zr98": [10.7, 5.23, 0.74], "Zr101": [4.21, 7.26, 8.54], "Zr103": [3.51, 8.12, 0.56], "Zr105": [9.84, 4.29, 6.15], "Zr106": [6.61, 1.39, 3.06], "Zr107": [6.27, 6.87, 1.78], "Cl108": [8.39, 8.37, 2.3]}}]}